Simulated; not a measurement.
{"formula": "S", "space_group": "P3_221", "property": "large polarons", "method": {"name": "r²SCAN+rVV10, by Fröhlich's model and Feynman's solution of it, from the band masses, the Born charges and the vibrations at Γ, with the response to a field in r²SCAN", "program": "dft", "known_error": "In our tests on six simple semiconductors and halides, the electrons' coupling lay within 20% of the value that follows from measurements in five (listed by Devreese, arXiv:cond-mat/0004497) and was half of it in CuCl (whose measured phonon we took from memory), and holes, edges of d or f bands and compounds of Pb, Bi or Po weren't tested."}, "notes": ["Masses are in electron masses, at the polar phonons' energy from each band edge, and α is the Fröhlich coupling. The model leaves out short-range forces, which can trap a carrier whatever its α.", "Here k is in the reciprocal vectors of the cell that is given.", "The remaining notes are on the crystal's structure and ground state.", "Another structure of this formula, a measured one (COD 9011362) in space group Fddd, made of separate S₈ molecules, lies 22 meV per atom below the crystal.", "The gap in r²SCAN+rVV10 is typically 20 to 30% too narrow, by our tests."], "structure": {"cell": {"a": 7.526, "c": 4.368}, "sites": [["S", "3a", 0.1132, 0, "2/3"], ["S", "6c", 0.234, 0.6888, 0.0953]], "relaxed_in": "r²SCAN+rVV10", "starting_structure": "a calculated one from the Materials Project"}, "values": {"electron_frohlich_coupling": 0.04, "electron_polaron_binding_meV": 1.0, "electron_polaron_mass_m_e": 0.63, "hole_frohlich_coupling": 0.058, "hole_polaron_binding_meV": 1.5, "hole_polaron_mass_m_e": 1.5, "mean_longitudinal_polar_phonon_meV": 24}, "ground_state": {"method": "r²SCAN+rVV10", "program": "dft", "energy_above_hull_meV_per_atom": 22, "magnetic_order": "none"}, "notes_on_the_results": {"notes": ["ε∞ is 5.49 and ε₀ is 5.54, and 1/ε∞ − 1/ε₀, as a mean over directions, is 0.00185. The longitudinal polar modes that screen most lie between 15 and 53 meV. One mean stands for them only roughly.", "Electrons, at L: the conductivity mass is 0.63, and α uses ⟨√m⟩² = 0.77. Summed over the polar modes, α is 0.04, and with a mean phonon of 26 meV the length √(ħ/2mω) is 13.9 Å. The polaron is bound by 1.0 meV, and its mass is 0.63. With the band's anisotropy, the coupling is taken to add to the polaron's mass as α = 0.05 would in a round band. By direction and band, the masses run from about 0.31 to 2.8 or more, so one mass stands for them only roughly.", "Holes, at a point near k = (0, 0, 0.33): the conductivity mass is 1.5, and α uses ⟨√m⟩² = 1.6. Summed over the polar modes, α is 0.06, and with a mean phonon of 25 meV the length √(ħ/2mω) is 9.7 Å. The polaron is bound by 1.5 meV, and its mass is 1.5. With the band's anisotropy, the coupling is taken to add to the polaron's mass as α = 0.06 would in a round band. Another valley at H, 0.11 eV further from the gap, is left out."]}, "run_times": {"this_property": ["r²SCAN+rVV10 finite-difference Γ-point phonons with their ground state (9 atoms, 72 k-points): 2.2 min on 4 vCPUs (Intel Xeon Platinum 8375C).", "r²SCAN DFPT permittivity and Born charges with their ground state (9 atoms, 72 k-points, 243-point k-mesh for the density and further k-points of its own for the field's response): 28 s on 4 vCPUs (AMD EPYC 9R45).", "r²SCAN+rVV10 single point with band energies, 6 runs (9 atoms, 45 k-points): from 4 s (bands at 1 k-point) to 18 s (bands at 71 k-points) on 4 vCPUs, summing to 53 s.", "Together these used 14 vCPU-minutes."]}}